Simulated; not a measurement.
{"formula": "Mn2Pd9Ag", "space_group": "P4/mmm", "property": "magnetic moments under pressure", "method": {"name": "r²SCAN, from cells of slightly less and more volume with the shape and atoms relaxed, at 0 K", "program": "dft", "known_error": "In our tests of r²SCAN on three strongly magnetic metals, the net moment's fall with pressure was within 12% of the measured one in two of them, but three times too small in YFe₂, and in 29 crystals whose d ln m/d ln V was 1 or more, another meta-GGA found no magnetic order in half, and typically differed by a factor of two in the rest."}, "notes": ["The remaining notes are on the crystal's structure and ground state.", "r²SCAN can give a metal moments that are too large, or that the real one lacks, and can choose the wrong order."], "caution": "The crystal's structure or ground state is in some doubt; see the notes after the results.", "structure": {"cell": {"a": 3.923, "c": 11.737}, "sites": [["Mn", "2g", 0, 0, 0.3345], ["Pd", "1c", 0.5, 0.5, 0], ["Pd", "2e", 0, 0.5, 0.5], ["Pd", "2h", 0.5, 0.5, 0.336], ["Pd", "4i", 0, 0.5, 0.1719], ["Ag", "1a", 0, 0, 0]], "relaxed_in": "r²SCAN", "starting_structure": "a calculated one from the Alexandria database"}, "values": {"log_moment_slope_with_log_volume": 0.29, "hydrostatic_bulk_modulus_GPa": 161}, "ground_state": {"method": "r²SCAN", "program": "dft", "energy_above_hull_meV_per_atom": 10, "magnetic_order": "antiferromagnetic", "kind_of_order_is_decided_in_this_method": false}, "notes_on_the_results": {"notes": ["With 2% less and more volume (steps of 0.02 in ln V), and the shape and atoms relaxed, in the same magnetic order, the pressure changes by +3.39 and −3.04 GPa, which is a bulk modulus of 161 GPa. Each 1% of volume changes a by 0.33% and c by 0.33%.", "The integral of the spin density's size, which is 0.90 μB per atom, changes by −0.60% when squeezed and by +0.56% when stretched, so d ln m/d ln V is 0.29.", "The remaining notes are on the crystal's structure and ground state.", "The magnetic order is undecided, since the lowest states are too close to rank with confidence."]}, "run_times": {"this_property": ["r²SCAN relaxation in a fixed cell, 7 runs (24 atoms, 324 k-points, spin-polarised): from 69 s (2 steps) to 2.9 min (3 steps) on 16 vCPUs (Intel Xeon), summing to 14 min."]}}